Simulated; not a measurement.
{"formula": "Fe3NiN", "space_group": "Cmcm", "property": "relaxed structure and formation energy", "method": {"name": "r²SCAN", "program": "dft", "known_error": "On magnetic metals in our tests, it missed measured formation enthalpies by 0.08 eV per atom and volumes by 2% on average. Its competing phases and elements may have used any of our builds. Put on one zero, their energies agreed within 0.13 meV per atom in nine of ten, but about one magnetic run in fifty ended in another state."}, "notes": ["A learned potential took the relaxation's first steps, and DFT finished it. No distortion of lower symmetry was looked for, except any that an order of spins or orbitals brings, so the crystal may be unstable against one.", "The hull is built from a list of measured and predicted phases of these elements, in the same method. Most of those were relaxed by a learned potential and then loosely by DFT, which in a few left the potential's cell as it was.", "In our tests the cohesive energies of 22 transition metals missed by 0.4 eV per atom on average, and a compound carries its elements' errors in proportion.", "The states at the Fermi level are averaged over about 0.1 eV.", "A label such as Fe1 counts that element's sites, in the structure's order.", "r²SCAN can give a metal moments that are too large, or that the real one lacks, and can choose the wrong order."], "values": {"formation_energy_eV_per_atom": -0.02, "energy_above_hull_meV_per_atom": 89, "cohesive_energy_eV_per_atom": 4.71, "band_gap_eV": 0.0, "states_at_fermi_level_per_eV_per_atom": 0.48, "unenhanced_sommerfeld_coefficient_mJ_per_K2_per_mol_of_atoms": 1.12, "density_g_per_cm3": 7.64, "volume_Å3_per_atom": 10.44, "magnetic_order": "ferromagnetic", "kind_of_order_is_decided_in_this_method": true, "net_moment_μB_per_formula_unit": 8.97, "dimensions_of_bonding": 3, "is_polar": false, "nearest_neighbours_Å": {"Fe–N": 1.94, "Fe–Ni": 2.41}, "neighbours": {"Fe1": "2 N at 1.99 Å (168° apart), 3 Ni (2 at 2.58 and 1 at 2.72 Å) and 10 Fe (2 at 2.68, 4 at 2.74 and 4 at 2.81 Å)", "Fe2": "2 N at 1.94 Å (88° apart), 3 Ni (1 at 2.41 and 2 at 2.49 Å) and 9 Fe at 2.57 to 2.81 Å", "Ni": "9 Fe at 2.41 to 2.72 Å and 2 Ni at 2.68 Å", "N": "6 Fe (4 at 1.94 and 2 at 1.99 Å) [NFe₆ octahedron]"}, "lowest_mixture_of_other_formulas": [{"formula": "FeNi", "space_group": "P4/mmm", "share_of_atoms": 0.4, "formation_energy_eV_per_atom": -0.105, "structure_is_from": "the Materials Project"}, {"formula": "FeN", "space_group": "F-43m", "share_of_atoms": 0.343, "formation_energy_eV_per_atom": -0.15, "structure_is_from": "the Materials Project"}, {"formula": "Fe8N", "space_group": "I4/mmm", "share_of_atoms": 0.257, "formation_energy_eV_per_atom": -0.06, "structure_is_from": "the Materials Project"}], "energy_above_that_mixture_meV_per_atom": 89}, "measured": ["Measured on Fe3NiN (Pm-3m): saturation moment per atom 1.43 μB (powder).", "Measured on NiNFe3 (Pm-3m): saturation moment per atom 1.44 μB.", "Measured on Fe3NiN (fcc): saturation moment per atom 1.43 μB."], "structure": {"cell": {"a": 2.684, "b": 9.848, "c": 7.902}, "sites": [["Fe", "4c", 0, 0.0214, 0.25], ["Fe", "8f", 0, 0.3593, 0.0252], ["Ni", "4c", 0, 0.7456, 0.25], ["N", "4a", 0, 0, 0]], "relaxed_in": "r²SCAN", "before_relaxation": {"source": "a calculated one from the Alexandria database", "space_group": "Cmcm", "cell": {"a": 2.698, "b": 9.731, "c": 7.885}, "sites": [["Fe", "4c", 0, 0.0173, 0.25], ["Fe", "8f", 0, 0.3632, 0.0252], ["Ni", "4c", 0, 0.7471, 0.25], ["N", "4a", 0, 0, 0]]}}, "notes_on_the_results": {"notes": ["The formation energy is relative to ferromagnetic bcc Fe, ferromagnetic fcc Ni and N₂ molecules.", "Another structure of this formula, one from the Materials Project in space group Pm-3m, lies 32 meV per atom below the crystal. That structure has a formation energy of −0.052 eV per atom and 10.7 Å³ per atom, and is listed with 5 atoms in its primitive cell. On its own mesh of k-points, that structure's gap is zero in r²SCAN (a full calculation may find another magnetic order, and a gap that differs by about 1 eV)."]}, "run_times": {"relaxation_and_ground_state": ["The learned potential PET-OMat, first guess at the structure, which DFT may not use (10 atoms): 10 s on 4 vCPUs (AMD EPYC).", "r²SCAN single point, 7 runs: from 7 s (10 atoms, 96 k-points, spin-polarised) to 39 s (10 atoms, 432 k-points, spin-polarised, light settings) on 4 vCPUs, summing to 2.6 min.", "r²SCAN single point, 12 runs (spin-polarised): from 6 s (10 atoms, 540 k-points, light settings) to 53 s (20 atoms, 270 k-points, light settings) on 16 vCPUs, summing to 5.5 min.", "r²SCAN relaxation, 6 runs (spin-polarised): from 26 s (10 atoms, 432 k-points, 7 steps) to 80 s (20 atoms, 192 k-points, 12 steps) on 16 vCPUs (Intel Xeon), summing to 6.2 min.", "r²SCAN single point (10 atoms, 432 k-points, spin-polarised, light settings): 1.7 min on 4 vCPUs (Intel Xeon).", "r²SCAN single point with band energies (10 atoms, 900 k-points, bands at 355 k-points, spin-polarised): 45 s on 16 vCPUs (Intel Xeon).", "Together these used 3.6 vCPU-hours."]}}